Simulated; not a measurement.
{"formula": "Ag3MnS4", "space_group": "I-42m", "property": "Bader charges", "method": {"name": "r²SCAN, with Bader's analysis of the density", "program": "our DFT code", "known_error": "In our tests on over 100 crystals, our DFT code's and VASP's mean charges of an element differed by 0.01 e in the median, and by about 0.3 e at most, in perchlorates, where our DFT code's match a calculation with all the electrons."}, "notes": ["A Bader charge is not an oxidation state: in a salt it's usually smaller, and in an alloy it also counts how the atoms share the space.", "Our own script averages the atoms' charges, and gives any maximum of the density on a bond between two like atoms of a non-metal or metalloid to those atoms.", "Electrons between the atoms, as in an electride, count as an atom's unless the density has a maximum there.", "The remaining notes are on the crystal's structure and ground state.", "Without a U, r²SCAN can turn an insulating sulfide or selenide with moments into a metal, as r²SCAN did GaV₄S₈ in our tests, though most such metals had no gap in HSE06 either.", "r²SCAN can give a metal moments that are too large, or that the real one lacks, and can choose the wrong order."], "structure": {"cell": {"a": 5.679, "c": 10.736}, "sites": [["Ag", "2a", 0, 0, 0], ["Ag", "4d", 0, 0.5, 0.25], ["Mn", "2b", 0, 0, 0.5], ["S", "8i", 0.2228, 0.2228, 0.3874]], "relaxed_in": "r²SCAN", "starting_structure": "a calculated one from the Alexandria database"}, "values": {"mean_charges_e": {"Ag": 0.5, "Mn": 1.22, "S": -0.68}, "mean_basin_volumes_Å3": {"Ag": 21.0, "Mn": 11.0, "S": 24.8}}, "ground_state": {"method": "r²SCAN", "program": "our DFT code", "energy_above_hull_meV_per_atom": 103, "magnetic_order": "ferromagnetic"}, "run_times": {"this_property": ["Our DFT code, r²SCAN single point with Bader charges (8 atoms, 576 k-points, spin-polarised): 91 s on 4 vCPUs (AMD EPYC)."]}}